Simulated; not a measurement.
{"formula": "FeSbS", "space_group": "P2_1/c", "property": "surface energy and band edges", "of": {"face": "(0 0 1)", "termination": "Sb, with S at 0.23 Å beneath it as cut"}, "method": {"name": "r²SCAN on a slab, with HSE06 for the band edges that are marked so", "program": "dft", "known_error": "In our tests on ten faces, ionisation energies were on average 0.4 eV off in HSE06 and 0.8 in r²SCAN, and up to 1.1 and 1.7 too low (MgO), and seven faces' affinities 0.3 and 0.4 eV off on average, and up to 0.9 and 1.2; the surface energy is untested."}, "notes": ["The slab has no spin, so any moment that Fe would take up at the face is left out.", "The band edges given are the crystal's own.", "The surface stress is rough: in our test on one face of a metal, it went from 0.8 to 1.9 N/m with the mesh and the thickness.", "The cut breaks 5.6 Fe–S (2.22 Å), 5.6 Fe–Sb (2.56 Å), 2.8 Fe–Fe (2.66 Å) and 2.8 Sb–Sb (3.18 Å) bonds per nm², besides 5.6 Sb–S (3.20 Å) contacts, for the two new faces together.", "The slab is bare and stoichiometric. A learned potential (PET-OMat) chose its cut and starting positions, from which r²SCAN relaxed it, with its middle held. A reconstruction may have been missed.", "The values leave out spin–orbit coupling."], "caution": "Some of these results are doubtful; see the notes after them.", "structure": {"cell": {"a": 6.018, "b": 5.908, "c": 5.996, "beta": 112.19}, "sites": [["Fe", "4e", 0.1986, 0.0169, 0.1972], ["Sb", "4e", 0.3527, 0.6319, 0.1305], ["S", "4e", 0.1415, 0.137, 0.8288]], "relaxed_in": "r²SCAN", "starting_structure": "a measured one from the Crystallography Open Database", "slab": {"atoms": 36, "thickness_A": 16.7, "surface_cell": {"a": 5.91, "b": 6.02, "gamma": 90.0}}}, "values": {"surface_energy_J_per_m2": 1.11, "ionisation_energy_eV": 4.82, "electron_affinity_eV": 3.98, "ionisation_energy_hse06_eV": 4.98, "electron_affinity_hse06_eV": 3.67, "work_function_eV": 4.68, "gap_at_face_eV": 0.0, "tensile_surface_stress_averaged_over_directions_N_per_m": 0.5, "outer_atoms_move_out_from_slab_middle_A": {"Sb": -0.06}}, "ground_state": {"method": "r²SCAN", "program": "dft", "energy_above_hull_meV_per_atom": 114, "magnetic_order": "none"}, "notes_on_the_results": {"notes": ["The face has states of its own at the Fermi level. Moments or a larger reconstruction could open a gap and lower the energy.", "The band edges in HSE06 rest on its gap for the crystal, of 1.31 eV. If this gap lies between the filled and the empty d levels of Fe, HSE06 may overstate it, since in pyrite it sets such levels over 1 eV farther apart than GW does (Zhang and Jiang, 2021, Front. Chem. 9, 747972).", "HSE06 was run on a mesh that is coarse for a slab with no gap, so its band edges are less sure.", "The remaining notes are on the crystal's structure and ground state.", "Without spin–orbit coupling, a narrow gap in r²SCAN of a compound of Sb, Te, Hg or Tl can be too wide as well as too narrow."]}, "run_times": {"this_property": ["The learned potential PET-OMat, first guess at the structure, which DFT may not use (12 atoms): 14 s on 4 vCPUs (AMD EPYC).", "The learned potential PET-OMat, screening and relaxations of candidate slabs, 3 runs (at most 128 atoms): from 42 s (1 face) to 3.4 min (15 faces) on 16 vCPUs (Intel Xeon), summing to 4.8 min.", "r²SCAN relaxation in a fixed cell, 2 runs (24 atoms, 16 k-points, cell with vacuum, 6 steps): 49 to 61 s each on 4 vCPUs.", "r²SCAN relaxation in a fixed cell, 4 runs (cell with vacuum): from 11 s (24 atoms, 49 k-points, 3 steps) to 62 s (36 atoms, 42 k-points, 5 steps) on 16 vCPUs (AMD EPYC), summing to 2.5 min.", "r²SCAN relaxation in a fixed cell, 2 runs (24 atoms, cell with vacuum): 4 s (42 k-points, 5 steps) and 4 s (16 k-points, 6 steps) on one H100 GPU.", "r²SCAN single point, 8 runs: from 19 s (12 atoms, 150 k-points) to 2.6 min (24 atoms, 25 k-points, cell with vacuum) on 4 vCPUs, summing to 9.3 min.", "r²SCAN single point, 4 runs (cell with vacuum): from 13 s (24 atoms, 16 k-points) to 1.9 min (36 atoms, 100 k-points) on 16 vCPUs, summing to 3.9 min.", "r²SCAN single point with band energies, 2 runs (36 atoms, cell with vacuum): 64 s (25 k-points, bands at 29 k-points) and 87 s (100 k-points, bands at 28 k-points) on 16 vCPUs (AMD EPYC).", "r²SCAN single point with band energies, 2 runs (12 atoms, bands at 1 k-point): 16 s (80 k-points) and 17 s (96 k-points) on 4 vCPUs (AMD EPYC).", "HSE06 single point with band energies (12 atoms, 80 k-points, bands at 4 k-points): 42 s on 16 vCPUs (AMD EPYC).", "HSE06 single point, 4 runs: from 57 s (12 atoms, 80 k-points) to 31 min (24 atoms, 16 k-points, cell with vacuum) on 16 vCPUs (AMD EPYC), summing to 65 min.", "Together these used 22 vCPU-hours and 7 s of an H100.", "These runs were for 3 cuts of its faces together."]}}